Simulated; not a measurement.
{"formula": "RbYCuCl5", "space_group": "C2/c", "property": "effective masses", "method": {"name": "r²SCAN+rVV10 without spin–orbit coupling or phonons, as the bare bands' conductivity masses, averaged over each edge's carriers at 300 K", "program": "The DFT code and BoltzTraP2 26.3.1", "known_error": "We have no test on bands as narrow as its holes', whose masses depend strongly on the functional, and whose real carriers often hop as small polarons, while in our tests the electrons' masses of 12 semiconductors were 8% off HSE06's."}, "notes": ["A carrier's mass is the harmonic mean over directions.", "The distance to the next band is the least at one k-point, among the states within 0.1 eV of the edge.", "A density-of-states mass gives the effective density of states at 300 K, and can lie under the conductivity mass where a band isn't parabolic.", "The remaining notes are on the crystal's structure and ground state.", "r²SCAN binds monovalent Cu in halides too weakly against divalent Cu and the metal, by 0.3 to 0.5 eV for each Cu atom in our tests against measurement. So it makes the real CuCl, CuBr and CuI unstable, and halides with less Cu too stable.", "r²SCAN+rVV10 puts Cu's and Ag's filled d levels too high, so such a compound's gap is typically 1 to 2 eV too narrow, and can close."], "structure": {"cell": {"a": 8.603, "b": 11.575, "c": 9.736, "beta": 111.14}, "sites": [["Rb", "4e", 0, 0.3579, 0.25], ["Y", "4a", 0, 0, 0], ["Cu", "4e", 0, 0.6876, 0.25], ["Cl", "4e", 0, 0.0833, 0.25], ["Cl", "8f", 0.1125, 0.2046, 0.61], ["Cl", "8f", 0.1927, 0.4225, 0.9369]], "relaxed_in": "r²SCAN+rVV10", "starting_structure": "a calculated one from the Alexandria database"}, "values": {"electron_mass_mₑ": 1.1, "electron_masses_by_direction_mₑ": {"at 6° from c": 0.62, "along b": 1.7, "at 6° from the normal to the bc plane": 1.8}, "electron_density_of_states_mass_mₑ": 1.1, "effective_density_of_conduction_states_at_300_K_per_cm3": 2.9e+19, "conduction_bottom_at": "Γ", "distance_to_the_next_conduction_band_eV": 0.34, "hole_mass_mₑ": 10, "hole_masses_by_direction_mₑ": {"along b": 6.6, "at 8° from a": 10, "at 8° from the normal to the ab plane": 25}, "hole_density_of_states_mass_mₑ": 9.2, "effective_density_of_valence_states_at_300_K_per_cm3": 7e+20, "valence_top_at": "Γ", "distance_to_the_next_valence_band_eV": 0.0}, "ground_state": {"method": "r²SCAN+rVV10", "program": "dft", "energy_above_hull_meV_per_atom": 55, "magnetic_order": "none"}, "run_times": {"this_property": ["r²SCAN+rVV10 single point with band energies, 5 runs (16 atoms, 24 k-points): from 17 s (bands at 39 k-points) to 46 s (bands at 320 k-points) on 16 vCPUs (Intel Xeon), summing to 2.8 min.", "BoltzTraP2, band interpolation and Boltzmann transport (16 atoms, 12 bands, 454 irreducible k-points): 6 s on 4 vCPUs (AMD EPYC).", "Together these used 45 vCPU-minutes."]}}